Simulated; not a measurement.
{"formula": "BaTe", "space_group": "Fm-3m", "property": "electronic permittivity and Born charges", "method": {"name": "HSE06 perturbation theory, with the ions held, on the structure from r²SCAN+rVV10", "program": "dft", "known_error": "In our tests of HSE06 on 19 crystals without moments, the electronic permittivity was typically 2% from the measured one, and at worst 35% too low."}, "notes": ["The indices and the reflectance, at normal incidence, hold well below the gap and above the vibrations, and the polarisability is by Clausius and Mossotti's relation.", "The structure's stability wasn't tested in HSE06.", "The values leave out spin–orbit coupling.", "The remaining notes are on the crystal's structure and ground state.", "The gap in r²SCAN+rVV10 is typically 20 to 30% too narrow, by our tests.", "With spin–orbit coupling a gap in r²SCAN+rVV10 is usually too narrow, so it needn't be nearer the real one than the gap without."], "structure": {"cell": {"a": 7.016}, "sites": [["Ba", "4a", 0, 0, 0], ["Te", "4b", 0.5, 0.5, 0.5]], "relaxed_in": "r²SCAN+rVV10", "starting_structure": "a measured one from the Crystallography Open Database"}, "values": {"electronic_permittivity": 5.27, "refractive_index": 2.3, "principal_refractive_indices": [2.296, 2.296, 2.296], "birefringence": 0.0, "reflectance_below_the_gap": 0.155, "electronic_polarisability_Å3_per_formula_unit": 12.1, "electronic_permittivity_tensor": [[5.27, 0, 0], [0, 5.27, 0], [0, 0, 5.27]], "born_charges_e": [{"site": "Ba", "mean": 2.52}, {"site": "Te", "mean": -2.52}]}, "measured": ["Measured: electronic permittivity 5.66 (rock-salt).", "Measured: electronic permittivity 5.3 (rock-salt).", "Measured: refractive index 2.44 (cubic, at 589 nm, 298 K).", "Measured: refractive index 2.52 (at 535 nm).", "Measured: refractive index 2.44 (at 589 nm)."], "ground_state": {"method": "r²SCAN+rVV10", "program": "dft", "energy_above_hull_meV_per_atom": 0, "magnetic_order": "none"}, "run_times": {"this_property": ["HSE06 single point (2 atoms, 4×4×4 k-mesh): 6 s on 16 vCPUs (AMD EPYC).", "HSE06 DFPT permittivity and Born charges with their ground state (2 atoms, 4×4×4 k-mesh, 6×6×6 k-mesh for the field's response in a reduced basis, 3×3×3 k-mesh for the exact exchange in that response): 49 s on 16 vCPUs (Intel Xeon).", "Together these used 15 vCPU-minutes."]}}